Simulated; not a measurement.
{"series": "the W 4f line of W that is bonded to eight W and one O at an interface, from that of the W electrode there, by the stack", "what_changes": "the stack, and the atom's own place and strain", "about": "These values are gathered from the members' own records, and the series may have further members that aren't given here. A pair of members is compared in the methods that have both. The methods disagree on it if two put it in opposite orders, each by more than any stated margin, and it's otherwise too close to tell if one is within that margin. Signs are counted likewise. A percentage is null where the mean size is within the margin. Agreement between methods doesn't show that they're right.", "quantities": [{"quantity": "its shift, in eV", "methods_and_checks": ["XPS binding energies by ΔSCF in VASP 6.6.1, with plane waves to 420 eV and PAW potentials, in the meta-GGA r²SCAN, the meta-GGA LAK and the GGA PBEsol, each self-consistent. A binding energy is the total energy with one core electron taken from one atom, less the ground state's, with the atoms held. The valence electrons relax about the hole. The hole is spherical and has no spin, and the other core electrons are frozen, so there are no multiplets, spin–orbit splittings, satellites or widths. The structures were relaxed beforehand in our DFT code's r²SCAN. The runs have the one k-point (¼, ¼, 0), 0.2 eV of Gaussian smearing and no spin. The electron goes to the Fermi level, so the cell stays neutral. The hole's periodic images are removed by this study's own model of a Gaussian charge between grounded plates, with the oxide's calculated optical permittivity. The metal's electrons screen the hole, partly on its own atom, whose gain is counted in the bands within about 1 eV of the Fermi level. Holes are made only in the metal and within about 5.5 Å of it, since in so small a cell a further one and its images can pull the oxide's conduction band down to the Fermi level. Each binding energy is calculated as a difference from the same line in a gas, and put on an absolute scale by the measured W 4f₇/₂ at 37.92 eV in W(CO)₆ (as given in Chen, Lawrence Berkeley Laboratory preprint LBL-11443, 1980). A shift uses no measured value. Against measurements, this study's HSE06 values (r²SCAN's at metals) were off on average by 0.32 eV (28.4%) in 55 shifts of atoms at interfaces or defects (with the right sign in 50 of the 51 of 0.3 eV or more), 0.33 eV (12.1%) in 16 shifts between layers (with the right sign in 16 of the 16 of 0.3 eV or more) and 0.42 eV (42% of a typical shift of 1 eV) in 38 lines counted from another element's or from a metal's Fermi level. Our marks are 25% with nine right signs in ten for each of the first two groups, and 0.5 eV for the third. By those, the first misses. Without GeO₂'s values, whose miss led us to change Ge's PAW file, the first group was 0.29 eV (26.6%) off, and the first misses. 49 more measured values have no calculated one. A measured peak's assignment to a bonding is itself often inferred, and some were measured on another shell, as Ga's and Ge's 3d. Of the shifts in the first two groups, W's 3 were 0.08 eV (22%) off, too small. As a test of the frozen core, HSE06's shifts between gas molecules were set against all-electron ΔSCF in PySCF: W 4f was, in one shift, 0.20 eV (5%) too large. Each value is one atom's, in one small model, and atoms of one bonding differ by a few tenths of an eV in a glass. The core is frozen but for the hole."], "members": [{"member": "W14 in a stack of amorphous Al₂O₃ between W(110) electrodes with 6.2 more O per nm², in the electrode's outer plane at interface 2", "r²SCAN": 0.04, "LAK": 0.01, "PBEsol": 0.03}, {"member": "W2 in a stack of monoclinic HfO₂(010) between W(110) electrodes with 5.6 more O per nm², in the electrode's outer plane at interface 2", "r²SCAN": -0.22, "LAK": -0.25, "PBEsol": -0.19}, {"member": "W6 in a stack of amorphous HfO₂ between W(110) electrodes, in the electrode's outer plane at interface 2", "note": "In r²SCAN this glass's bands lie about 0.3 eV lower in its middle than near its faces, which a charged defect feels. ", "r²SCAN": 0.2, "LAK": 0.21, "PBEsol": 0.17}, {"member": "W67 in a stack of orthorhombic Hf₀.₅Zr₀.₅O₂ between W(001) electrodes, in the electrode's outer plane at interface 1", "note": "At interface 2 the electrode has drawn O outwards, so that the oxide's outer layers there are rebuilt and have O vacancies of their own.", "r²SCAN": 0.28, "LAK": 0.32, "PBEsol": 0.24}, {"member": "W70 in a stack of amorphous Al₂O₃ between W(110) electrodes, in the electrode's outer plane at interface 1", "r²SCAN": -0.24, "LAK": -0.26, "PBEsol": -0.22}, {"member": "W77 in a stack of orthorhombic Hf₀.₅Zr₀.₅O₂ between W(001) electrodes, in the electrode's outer plane at interface 1", "note": "At interface 2 the electrode has drawn O outwards, so that the oxide's outer layers there are rebuilt and have O vacancies of their own.", "r²SCAN": -0.29, "LAK": -0.31, "PBEsol": -0.26}, {"member": "W80 in a stack of amorphous SiO₂ between W(110) electrodes with 1.8 more O per nm², in the electrode's outer plane at interface 1", "r²SCAN": -0.06, "LAK": -0.09, "PBEsol": -0.05}], "agreement": {"margin": 0.1, "all methods": {"on_each_member's_sign": {"agree": 5, "disagree": 0, "too_close_to_tell": 2}, "on_each_pair's_order": {"agree": 16, "disagree": 0, "too_close_to_tell": 5}}, "LAK against r²SCAN": {"on_each_member's_sign": {"agree": 5, "disagree": 0, "too_close_to_tell": 2}, "on_each_pair's_order": {"agree": 16, "disagree": 0, "too_close_to_tell": 5}, "mean_difference": -0.0114, "mean_absolute_difference_as_percent_of_the_mean_size": 13.5, "mean_absolute_difference_in_changes_between_members_as_percent_of_their_mean_size": 10.5}, "PBEsol against r²SCAN": {"on_each_member's_sign": {"agree": 5, "disagree": 0, "too_close_to_tell": 2}, "on_each_pair's_order": {"agree": 16, "disagree": 0, "too_close_to_tell": 5}, "mean_difference": 0.00143, "mean_absolute_difference_as_percent_of_the_mean_size": 12.8, "mean_absolute_difference_in_changes_between_members_as_percent_of_their_mean_size": 12.6}}}]}